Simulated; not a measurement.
{"formula": "MgZrN2", "space_group": "R-3m", "property": "point defect", "of": {"defect": "Nb on Zr's site"}, "method": {"name": "DD-RSH-CAM supercell at one k-point, with the atoms held where r²SCAN left them after a search in PBEsol, and corrected for its size", "program": "VASP 6.6.1, with our DFT code for the band gap and the permittivities, and pydefect 0.10.1 for the correction", "known_error": "Seventeen donors' levels were 0.19 eV from measured ones on average, but the six deeper than 0.1 eV were 0.4 off and the worst 1.7."}, "notes": ["Charges from +1 to −3 were calculated, in a supercell of 60 atoms whose images lie 9.6 Å apart. There, at one mean-value k-point, away from Γ, VASP relaxed 18 defect structures with PBEsol, and then, with r²SCAN, the best at each charge that the defect held. A relaxation stops, often at its first step in the second functional, once it is predicted to gain under 4 meV more in the first or 8 meV in the second, and that gain is counted. One that runs out of steps may have up to 50 meV left. The size correction (after Kumagai and Oba) uses a static permittivity of 24 to 62 by axis.", "Where Nb has a partly filled d or f shell, its levels are less sure, since its structures and spins come from semilocal functionals, and a hybrid too can misplace such a shell.", "Only the nearest neighbours are listed, so longer bonds may be left out.", "A shallow level's depth isn't the hybrid's own, since the model takes its mass and permittivity from the study in r²SCAN.", "The remaining notes are on the crystal's structure and ground state.", "The gap in r²SCAN is typically 20 to 30% too narrow, by our tests."], "caution": "The crystal's structure or ground state is in some doubt; see the notes after the results.", "values": {"host_band_gap_eV": 2.23, "stable_charges": [1, 0], "transition_levels": [{"charges": "+1/0", "above_valence_band_eV": 2.23, "below_conduction_band_eV": 0.0, "kind": "shallow donor"}]}, "structure": {"cell": {"a": 3.214, "c": 15.383}, "sites": [["Mg", "3a", 0, 0, 0], ["Zr", "3b", 0, 0, 0.5], ["N", "6c", 0, 0, 0.2461]], "relaxed_in": "r²SCAN", "starting_structure": "a calculated one from the Alexandria database"}, "ground_state": {"method": "r²SCAN", "program": "our DFT code", "energy_above_hull_meV_per_atom": 11, "magnetic_order": "none"}, "notes_on_the_results": {"notes": ["VASP then ran DD-RSH-CAM on two of the defect's structures and on the perfect cell, with the atoms held. Those are the states that were stable in r²SCAN or might become so, with any other spin that lay lowest in PBEsol but that neither of the two could hold, and the hybrid hasn't tested any other charge. The valence-band top is the perfect cell's highest level, moved by r²SCAN's step from its k-point to the true top, and the gap of 2.2 eV is DD-RSH-CAM's by our DFT code. DD-RSH-CAM's share of exact exchange falls from 100% at short range to 13% at long range, which is the inverse of the crystal's electronic permittivity, and is half way between at 0.3 Å. Where a band edge is made of d levels whose shell isn't full, DD-RSH-CAM's gap can be far too wide: by 1 to 3 eV in the monoxides from MnO to NiO (Liu et al., 2020, J. Phys.: Condens. Matter 32, 015502). In our tests it is 0.7 eV too wide in TiO₂, whose shell is empty, and in LiCoO₂, whose cobalt has no moment, it is 6.5 eV where HSE06 gives 4.2.", "As the Fermi level rises through the gap, the defect's charge goes from +1 to 0. (+1/0) is shallow: no deeper state of its electron was found, and a hydrogen-like model with a calculated band mass of 0.38 free-electron masses binds it by under 0.01 eV. No negative state was found to be stable in the gap.", "Counting from the valence-band top, the study from r²SCAN's energies, in HSE06's gap of 2.0 eV, has (+1/0) shallow, under 0.01 eV from the conduction-band bottom by a hydrogen-like model.", "At a charge of +1, it has 6 N at 2.16 Å, where Zr had 6 N at 2.22 Å.", "The remaining notes are on the crystal's structure and ground state.", "The crystal lies 11 meV per atom above another structure of this formula, one from the Materials Project in space group I4_1/amd."]}, "run_times": {"this_property": ["Our DFT code, r²SCAN DFPT permittivity and Born charges with their ground state (4 atoms, 338 k-points, further k-points of its own for the field's response): 17 s on 4 vCPUs (AMD EPYC).", "Our DFT code, RPA@r²SCAN dielectric matrix at one q-point with its ground state (4 atoms, 16 k-points, 412 empty bands, 150 eV screening cutoff): 3 s on 4 vCPUs (Intel Xeon).", "Our DFT code, DD-RSH-CAM single point (4 atoms, 432 k-points): 12 s on 16 vCPUs (AMD EPYC).", "Our DFT code, DD-RSH-CAM's screened stand-in single point with band energies (4 atoms, 432 k-points, bands at 2 k-points): 28 s on 16 vCPUs (AMD EPYC).", "Our DFT code, r²SCAN single point (4 atoms, 196 k-points): 5 s on 4 vCPUs (AMD EPYC).", "Our DFT code, HSE06 single point with band energies (4 atoms, 432 k-points, bands at 2 k-points): 21 s on 16 vCPUs (AMD EPYC).", "Our DFT code, r²SCAN single point with band energies (4 atoms, 500 k-points, bands at 4 k-points): 5 s on 4 vCPUs (AMD EPYC).", "Our DFT code, r²SCAN DFPT Γ-point phonons, permittivity and Born charges with their ground state (4 atoms, 338 k-points, further k-points of its own for the field's response): 26 s on 4 vCPUs (AMD EPYC).", "pydefect, finite-size charge corrections, 28 runs: 2 to 3 s each on 4 vCPUs, summing to 59 s.", "Its runs, timed or not, include those on the perfect crystal, and the semilocal search for the defect's structures."]}}